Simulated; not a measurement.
{"formula": "LaPtIn3", "space_group": "I4mm", "property": "orbital make-up of the electronic states", "method": {"name": "r²SCAN, with Löwdin's projections of the states", "program": "our DFT code", "known_error": "In our tests on 61 crystals, our DFT code and VASP agreed within 0.05 eV on a centre and 1 point on a share nine times in ten, but another choice of orbitals often changes a share by 10 to 60% of itself, and typically moves a centre by 0.1 eV, or by 0.3 for an early metal's d and 0.7 for a metal's p."}, "notes": ["Our DFT code projects the states on free atoms' orbitals, made orthogonal by Löwdin's method, and our own script averages over energy, so counts and shares are approximate.", "A shell's centre is the mean energy of the middle 80% of its filled states, over all its element's atoms, and its marks are the means around their 10% and 90% points. Its count includes its share of the bonds, so a formally empty shell has one too.", "Energies are from the Fermi level, and states are counted down to −12 eV, or −17 for La 5d, In 5s and In 5p. A shell may have gaps between its marks, so its centre is a mean and needn't be a level. Weight in a distant band can pull a mark far out, and the centre too.", "Densities of states are of both spins, and are converged to about 5%, except beside narrow peaks and in dips. Those at the Fermi level are averaged over about 0.1 eV, so beside a steep edge they take in its tail.", "The rest of the states lies in shells that aren't named, such as most elements' outer s, or in no orbital, as between the atoms. Most metals' empty p shells aren't projected on, so their neighbours' counts and shares take in part of that weight.", "The d shell of La is wide enough to take in part of the neighbours' states, so its weight in the filled states and at the Fermi level can be too high.", "The f shell of La is empty in the free atom, so its count is mixed in from other states, and its weight in the filled states and at the Fermi level depends much on the projection.", "These states are calculated without spin–orbit coupling, which would split In 5p and Pt 5d."], "structure": {"cell": {"a": 4.547, "c": 12.023}, "sites": [["La", "2a", 0, 0, 0], ["Pt", "2a", 0, 0, 0.3895], ["In", "2a", 0, 0, 0.606], ["In", "4b", 0, 0.5, 0.2656]], "relaxed_in": "r²SCAN", "starting_structure": "a calculated one from the Open Quantum Materials Database"}, "values": {"filled_shells": {"La 5d": {"electrons_per_atom": 2.0, "centre_eV": -2.15, "lower_mark_eV": -6.0, "upper_mark_eV": -0.3}, "La 4f": {"electrons_per_atom": 0.2, "centre_eV": -1.45, "lower_mark_eV": -4.1, "upper_mark_eV": -0.2}, "Pt 5d": {"electrons_per_atom": 9.0, "centre_eV": -3.2, "lower_mark_eV": -4.4, "upper_mark_eV": -1.8}, "In 5s": {"electrons_per_atom": 1.1, "centre_eV": -5.8, "lower_mark_eV": -8.7, "upper_mark_eV": -1.8}, "In 5p": {"electrons_per_atom": 2.1, "centre_eV": -3.02, "lower_mark_eV": -7.2, "upper_mark_eV": -0.5}}, "states_at_the_fermi_level_per_eV_per_atom": 0.47, "mean_states_per_eV_per_atom_in_ranges_from_the_fermi_level": {"−1.5 to 0 eV": 0.55, "−0.3 to 0 eV": 0.48, "0 to 0.3 eV": 0.46, "0 to 1.5 eV": 0.49}, "shares_at_the_fermi_level_percent": {"In 5p": 41, "La 5d": 32, "Pt 5d": 10, "In 5s": 6, "La 4f": 5, "the rest": 5}, "states_at_the_fermi_level_per_eV_per_atom_of_its_element": {"La 5d": 0.76, "La 4f": 0.11, "Pt 5d": 0.24, "In 5s": 0.05, "In 5p": 0.32}}, "ground_state": {"method": "r²SCAN", "program": "our DFT code", "energy_above_hull_meV_per_atom": 34, "magnetic_order": "none"}, "notes_on_the_results": {"notes": ["Within 1.5 eV of the Fermi level the density of states, per eV and atom and averaged over about 0.1 eV, is highest (1.27) at the upper end of that range. Within 1.5 eV of the Fermi level it is lowest (0.20) at +0.60 eV.", "The remaining notes are on the crystal's structure and ground state.", "Another structure of this formula, one built by analogy with a form of SmPtIn₃, in space group Pm-3n, lies 24 meV per atom below the crystal."]}, "run_times": {"this_property": ["Our DFT code, r²SCAN single point with density of states (5 atoms, 8×8×8 k-mesh, 16×16×16 k-mesh for the density of states): 20 s on 16 vCPUs (Intel Xeon)."]}}